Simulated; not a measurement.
{"formula": "Zr2Ti2GeSi", "space_group": "P4mm", "property": "surface energy and work function", "of": {"face": "(1 0 0)", "terminations": ["ZrTiSi, with ZrTiGe at 1.91 Å beneath it as cut", "ZrTiGe, with ZrTiSi at 1.91 Å beneath it as cut"]}, "method": {"name": "r²SCAN on a slab", "program": "dft", "known_error": "In our r²SCAN tests on four faces of Fe and Ni, work functions were 0.25 to 1.0 eV too low, and Fe's mean surface energy matched measurement; other magnets' are untested."}, "notes": ["The slab was started in the crystal's magnetic order, and no other was tried at the face.", "The surface stress is rough: in our test on one face of a metal, it went from 0.8 to 1.9 N/m with the mesh and the thickness.", "The moments are sizes, for each element's outermost atoms, however deep those lie. Each is within a sphere whose radius is about 0.4 of its atom's shortest bond, so a change in that bond at the face changes the value by that alone.", "The slab's two sides differ, so its energy and stress are their means, and any pair of numbers is in the order of the terminations.", "The slab is bare and stoichiometric. A learned potential (PET-OMat) chose its cut and starting positions, from which r²SCAN relaxed it, with its middle held. A reconstruction may have been missed, and no other thickness was tried.", "The remaining notes are on the crystal's structure and ground state.", "r²SCAN can give a metal moments that are too large, or that the real one lacks, and can choose the wrong order."], "caution": "The crystal's structure or ground state is in some doubt; see the notes after the results.", "values": {"mean_surface_energy_J_per_m2": 2.19, "work_function_eV": [3.81, 3.88], "mean_tensile_surface_stress_averaged_over_directions_N_per_m": 2.2, "outer_atoms_move_out_from_slab_middle_A": [{"Zr": -0.13, "Ti": 0.08, "Si": -0.06}, {"Zr": -0.18, "Ti": 0.06, "Ge": 0.01}], "moment_within_spheres_of_topmost_atoms_μB": [{"Ti": 0.92}, {"Ti": 0.88}], "their_moment_within_spheres_in_the_crystal_μB": [{"Ti": 0.68}, {"Ti": 0.68}]}, "structure": {"cell": {"a": 3.823, "c": 7.384}, "sites": [["Zr", "1a", 0, 0, 0], ["Zr", "1b", 0.5, 0.5, 0.2823], ["Ti", "2c", 0.5, 0, 0.6472], ["Ge", "1a", 0, 0, 0.3857], ["Si", "1b", 0.5, 0.5, 0.9016]], "relaxed_in": "r²SCAN", "starting_structure": "a calculated one from the Open Quantum Materials Database", "slab": {"atoms": 18, "thickness_A": 11.5, "surface_cell": {"a": 3.82, "b": 7.38, "gamma": 90.0}}}, "ground_state": {"method": "r²SCAN", "program": "dft", "energy_above_hull_meV_per_atom": 16, "magnetic_order": "ferromagnetic", "kind_of_order_is_decided_in_this_method": false}, "notes_on_the_results": {"notes": ["The cut breaks 7.1 Ti–Ti (2.70 Å), 7.1 Zr–Ge (2.81 Å), 7.1 Zr–Si (2.80 Å), 7.1 Zr–Ti (3.23 to 3.30 Å), 7.1 Zr–Zr (3.41 Å), 3.5 Ti–Ge (2.72 Å) and 3.5 Ti–Si (2.68 Å) bonds per nm², for the two new faces together.", "The remaining notes are on the crystal's structure and ground state.", "The magnetic order is undecided, since the lowest states are too close to rank with confidence."]}, "run_times": {"this_property": ["The learned potential PET-OMat, first guess at the structure, which DFT may not use (6 atoms): 16 s on 4 vCPUs (Intel Xeon).", "The learned potential PET-OMat, screening and relaxations of candidate slabs, 3 runs (at most 96 atoms): from 27 s (1 face) to 1.8 min (12 faces) on 16 vCPUs (Intel Xeon), summing to 2.7 min.", "r²SCAN relaxation in a fixed cell, 5 runs (spin-polarised, cell with vacuum): from 21 s (12 atoms, 100 k-points, 5 steps) to 7.1 min (48 atoms, 30 k-points, 8 steps) on 16 vCPUs, summing to 12 min.", "r²SCAN single point, 8 runs (spin-polarised): from 11 s (6 atoms, 2,025 k-points) to 11 min (48 atoms, 60 k-points, cell with vacuum) on 16 vCPUs, summing to 21 min.", "Together these used 9.7 vCPU-hours.", "These runs were for 4 cuts of its faces together."]}}